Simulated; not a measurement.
{"formula": "Sr2Pd4AgBi3", "space_group": "P-4m2", "property": "relaxed structure and formation energy", "method": {"name": "r²SCAN+rVV10", "program": "dft"}, "notes": ["A learned potential took the relaxation's first steps, and DFT finished it. No distortion of lower symmetry was looked for, except any that an order of spins or orbitals brings, so the crystal may be unstable against one.", "The values with spin–orbit coupling rest on a further run, with no atom moved. All the others leave it out. In our tests on four compounds of Pb, formation energies lay 0.12 eV per atom below measured enthalpies on average without the coupling, and 0.03 below with it.", "The hull is built from a list of measured and predicted phases of these elements, in the same method. Most of those were relaxed by a learned potential and then loosely by DFT, which in a few left the potential's cell as it was.", "In our tests the cohesive energies of 22 transition metals missed by 0.4 eV per atom on average, and a compound carries its elements' errors in proportion.", "Without spin–orbit coupling, which lowers free atoms of Tl, Pb, Bi and Po, the cohesive energy is too high.", "The states at the Fermi level are averaged over about 0.1 eV.", "A label such as Pd1 counts that element's sites, in the structure's order.", "Our list of phases has no other structure of this formula, so none was compared."], "structure": {"cell": {"a": 4.748, "c": 10.654}, "sites": [["Sr", "2g", 0, 0.5, 0.2486], ["Pd", "1a", 0, 0, 0], ["Pd", "1b", 0.5, 0.5, 0], ["Pd", "2g", 0, 0.5, 0.6216], ["Ag", "1c", 0.5, 0.5, 0.5], ["Bi", "1d", 0, 0, 0.5], ["Bi", "2g", 0, 0.5, 0.8714]], "relaxed_in": "r²SCAN+rVV10", "before_relaxation": {"source": "a calculated one from the Alexandria database", "space_group": "P-4m2", "cell": {"a": 4.804, "c": 10.861}, "sites": [["Sr", "2g", 0, 0.5, 0.2494], ["Pd", "1a", 0, 0, 0], ["Pd", "1b", 0.5, 0.5, 0], ["Pd", "2g", 0, 0.5, 0.6249], ["Ag", "1c", 0.5, 0.5, 0.5], ["Bi", "1d", 0, 0, 0.5], ["Bi", "2g", 0, 0.5, 0.8726]]}}, "values": {"formation_energy_eV_per_atom": -0.572, "energy_above_hull_meV_per_atom": 20, "cohesive_energy_eV_per_atom": 3.82, "band_gap_eV": 0.0, "states_at_fermi_level_per_eV_per_atom": 0.44, "unenhanced_sommerfeld_coefficient_mJ_per_K2_per_mol_of_atoms": 1.04, "density_g_per_cm3": 9.23, "volume_Å3_per_atom": 24.02, "magnetic_order": "none", "formation_energy_with_spin_orbit_eV_per_atom": -0.538, "band_gap_with_spin_orbit_eV": 0.0, "states_at_fermi_level_with_spin_orbit_per_eV_per_atom": 0.43, "dimensions_of_bonding": 3, "is_polar": false, "nearest_neighbours_Å": {"Pd–Bi": 2.66, "Pd–Ag": 2.7, "Sr–Pd": 3.56}, "neighbours": {"Sr": "8 Pd (4 at 3.56 and 4 at 3.63 Å), 2 Ag at 3.58 Å and 6 Bi (2 at 3.58 and 4 at 3.59 Å) [1 more Bi at 4.02 Å]", "Pd1 and Pd2": "4 Bi at 2.74 Å, 4 Pd at 3.36 Å and 4 Sr at 3.56 Å", "Pd3": "3 Bi (1 at 2.66 and 2 at 2.70 Å), 2 Ag at 2.70 Å and 4 Sr at 3.63 Å", "Ag": "4 Pd at 2.70 Å, 4 Bi at 3.36 Å and 4 Sr at 3.58 Å", "Bi1": "4 Pd at 2.70 Å, 4 Ag at 3.36 Å and 4 Sr at 3.58 Å", "Bi2": "5 Pd (1 at 2.66 and 4 at 2.74 Å) and 4 Sr at 3.59 Å [1 more Sr at 4.02 Å]"}, "lowest_mixture_of_other_formulas": [{"formula": "SrPd2Bi2", "space_group": "P2_1/m", "share_of_atoms": 0.5, "formation_energy_eV_per_atom": -0.637, "structure_is_from": "the Materials Project"}, {"formula": "SrPd2Bi", "space_group": "Pna2_1", "share_of_atoms": 0.267, "formation_energy_eV_per_atom": -0.677, "structure_is_by_analogy": true}, {"formula": "PdAg3", "space_group": "P4/mmm", "share_of_atoms": 0.133, "formation_energy_eV_per_atom": -0.074, "structure_is_by_analogy": true}, {"formula": "SrPdBi", "space_group": "Pnma", "share_of_atoms": 0.1, "formation_energy_eV_per_atom": -0.833, "structure_is_by_analogy": true}], "energy_above_that_mixture_meV_per_atom": 20}, "notes_on_the_results": {"notes": ["The formation energy is relative to fcc Sr (ferromagnetic in r²SCAN+rVV10, unlike the real metal; the moments lower that metal by about 8 meV per Sr atom), fcc Pd (ferromagnetic in r²SCAN+rVV10, unlike the real metal; the moments lower that metal by about 10 meV per Pd atom), fcc Ag and rhombohedral Bi.", "No lower state came from starting with parallel or opposed spins."], "on_the_method": {"known_error": "On compounds with a large volume per atom in our tests, it missed measured formation enthalpies by 0.06 eV per atom and volumes by 1.7% on average. Its competing phases and elements may have used any of our builds. Put on one zero, their energies agreed within 0.13 meV per atom in nine of ten, but about one magnetic run in fifty ended in another state."}}, "run_times": {"relaxation_and_ground_state": ["The learned potential PET-MAD, first guess at the structure, which DFT may not use (10 atoms): 17 s on 4 vCPUs (AMD EPYC).", "r²SCAN+rVV10 single point, 7 runs (10 atoms): from 16 s (128 k-points, light settings) to 32 s (384 k-points) on 4 vCPUs (AMD EPYC), summing to 2.6 min.", "r²SCAN+rVV10 single point, 2 runs (20 atoms, 64 k-points, spin-polarised, light settings): 17 to 22 s each on 16 vCPUs (AMD EPYC).", "r²SCAN+rVV10 relaxation (10 atoms, 192 k-points, 6 steps): 16 s on 16 vCPUs (AMD EPYC).", "r²SCAN+rVV10 single point with band energies (10 atoms, 196 k-points, bands at 121 k-points): 17 s on 16 vCPUs (AMD EPYC).", "r²SCAN+rVV10 single point with density of states (10 atoms, 72 k-points, 576-point k-mesh for the density of states): 11 s on 16 vCPUs (AMD EPYC).", "r²SCAN+rVV10+SOC single point with density of states (10 atoms, 72 k-points, 576-point k-mesh for the density of states): 46 s on 16 vCPUs (AMD EPYC).", "Together these used 46 vCPU-minutes."]}}